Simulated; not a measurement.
{"material": "amorphous SiO₂/largely crystalline HfO₂ with an oxide layer of 50% Nb and 50% Sn", "family": "dipole layers between amorphous silica and largely crystalline hafnia", "design": {"dopant": "Sn", "codopant": "Nb", "share": 50}, "added_cations_1e14_per_cm2": {"Nb": 3.63, "Sn": 3.63}, "method": "Learned potentials made this structure. NEP89 quenched the two films, and PET-MAD relaxed them, and then, with every mass set to 25 u, melted the middle of the stack at 5000 K, held it at 3200 K for 4.5 ps, cooled it to 1400 K in 9 ps and then to 100 K, and relaxed it. r²SCAN at 500 eV (PAW, Γ point, dipole correction) then relaxed it for up to 12 steps, towards 0.12 eV/Å. Atoms tagged 0 stayed where the potentials put them, and those tagged 2 moved as one body. The undoped stacks' and crystalline oxides' values were calculated beforehand in the DFT code, with the same PAW files. A threshold shift is the vacuum step of a blank, which is the same stack with a layer of HfO₂, less this stack's.", "check_against_measurements": "This method missed its check: for six elements, differences between mean shifts were 0.32 V off, where 0.25 was allowed and predicting no change gives 0.44. That supports a large change's direction, and not its size. The other quantities are unchecked. No measured shift was compared for Nb. No measured shift was compared for Sn.", "limits": "There is no silicon channel, gate metal or fixed charge, and the layer was put at the interface by hand. The potentials have no explicit long-range electrostatics. PET-MAD's energies favour large dipoles more than r²SCAN's do, so it probably exaggerates differences between layers. The slab's free faces can set its gap. The melt's height is fixed by an assumed volume for each oxide, which the added thickness mostly repeats.", "note": "This is one small glass. Its step scatters from glass to glass by 0.6 to 1.2 V, depending on the layer, so only the mean of many is a prediction. A state's shares are as the DFT code divides it among the atoms, and another division would give other shares.", "zero_of_the_shifts": "The blank only adds HfO₂ to HfO₂, which should shift nothing, yet its vacuum step lies 0.26 ± 0.05 V from that of the stack with no layer, for an unknown cause. So the zero of these shifts is unsure by about that much, and those from the blank were mostly more negative than the measured ones. This layer's mean shift is negative from the blank and positive from the stack with no layer, so the calculation doesn't show which way it moves a threshold.", "threshold_shift_of_all_cells_V": {"mean": -0.095, "standard_error": 0.073, "cells": 119, "mean_from_the_stack_with_no_layer": 0.182}, "r2SCAN": {"vacuum_step_hafnia_less_silica_eV": -0.965, "slab_gap_eV": 3.18, "highest_filled_state_shares": {"O": 0.93, "Si": 0.0, "Hf": 0.06, "Sn": 0.0, "Nb": 0.0}, "lowest_empty_state_shares": {"O": 0.54, "Si": 0.03, "Hf": 0.03, "Sn": 0.28, "Nb": 0.12}, "threshold_shift_V": -0.405, "largest_force_left_eV_per_angstrom": 0.152, "dopants": {"Nb": {"effective_coordination_number": 4.41, "oxygen_bond_angstrom": 1.911, "share_of_its_oxygens_on_Si": 0.37, "share_of_its_oxygens_on_Hf": 0.42}, "Sn": {"effective_coordination_number": 5.06, "oxygen_bond_angstrom": 2.046, "share_of_its_oxygens_on_Si": 0.35, "share_of_its_oxygens_on_Hf": 0.6}}, "Si_O_Si_bridges": 41, "oxygens_on_one_Si": 14, "O_O_bonds": 0}, "structure_from_the_learned_potentials": {"cell_angstrom": [10.5, 10.5, 29.0], "elements": "O O Si O O O O Si Si O O Si O O O Si O O Si Si Si O O Si O O O Si O O Si Si O O O O O Si Si O O O Si Si O O Si O O Si O O O O O O O O O Si O Si Si O O O O Si Si O O Si Hf O O O Hf Hf O O O Hf O Hf O Hf Hf O O Hf Hf O O O O Hf O O O O Hf Hf O Hf Hf O O O O O O O O O Hf Hf Hf Hf O O O O O Hf O O Hf O O O O Hf O O O Hf Hf O O O Hf O O O O Sn O O O O Nb Sn O O O O Nb O O O O O O O Sn Nb Nb O Sn O", "tags": "10001011101011000110110111110011001110110101000100010101111001010000100011221212111121222222212221121212211211221112122212211111111212221122122111111111111111111111111111", "positions_angstrom": [[0.097, 3.068, 9.561], [0.514, 7.755, 7.863], [7.578, 5.099, 5.901], [5.448, 2.96, 7.256], [9.749, 9.115, 10.636], [6.96, 9.418, 5.684], [0.463, 2.67, 13.612], [6.901, 4.063, 13.267], [2.966, 0.332, 9.358], [1.35, 4.02, 5.317], [1.537, 0.906, 9.969], [0.034, 3.964, 6.301], [9.687, 1.17, 11.099], [5.807, 3.574, 18.17], [3.249, 5.728, 5.547], [6.077, 6.374, 8.155], [7.47, 6.648, 5.328], [9.796, 6.597, 9.585], [10.462, 1.449, 9.714], [3.808, 7.034, 6.311], [5.379, 2.754, 10.879], [6.287, 3.732, 11.793], [5.039, 7.69, 5.482], [6.578, 7.751, 10.805], [10.157, 4.461, 11.78], [6.686, 9.212, 10.071], [6.206, 1.459, 10.335], [4.582, 8.346, 13.267], [6.71, 7.757, 7.588], [0.316, 5.029, 7.493], [5.936, 0.047, 9.54], [9.516, 10.223, 11.801], [4.504, 6.445, 7.685], [2.979, 3.756, 7.388], [8.017, 10.182, 12.428], [0.152, 10.017, 12.946], [7.185, 5.657, 13.416], [4.164, 3.02, 8.212], [9.867, 3.848, 13.287], [8.047, 7.355, 11.401], [4.05, 3.232, 5.064], [1.422, 5.434, 9.675], [5.555, 2.891, 5.649], [9.612, 7.501, 10.93], [9.461, 0.794, 8.495], [3.743, 1.508, 8.621], [9.966, 0.881, 6.966], [4.343, 10.157, 9.963], [0.534, 10.145, 6.653], [2.902, 4.169, 5.797], [2.411, 9.718, 8.393], [6.165, 6.546, 9.762], [6.595, 4.036, 5.137], [4.196, 2.178, 11.861], [0.008, 2.388, 6.689], [5.491, 7.852, 12.005], [4.825, 7.235, 14.478], [1.982, 3.555, 11.339], [2.998, 8.4, 12.918], [0.559, 6.25, 8.504], [9.084, 4.483, 5.736], [4.464, 3.672, 15.243], [1.488, 8.949, 7.307], [4.709, 3.614, 9.642], [8.576, 0.774, 6.156], [6.12, 1.372, 5.474], [6.996, 5.216, 7.437], [7.029, 0.372, 6.41], [0.735, 4.21, 10.559], [2.605, 8.134, 6.421], [6.599, 0.377, 8.035], [6.583, 7.89, 5.964], [1.972, 2.091, 18.235], [2.907, 9.117, 20.213], [6.522, 5.498, 23.927], [1.603, 0.25, 22.121], [4.483, 3.69, 19.848], [2.714, 8.996, 22.403], [2.203, 6.896, 15.406], [9.38, 3.748, 21.923], [5.378, 8.921, 19.829], [1.627, 5.276, 18.776], [8.113, 5.606, 19.862], [9.429, 3.896, 19.838], [4.079, 2.0, 23.892], [1.788, 9.191, 18.526], [0.127, 0.246, 23.509], [4.133, 0.25, 21.927], [9.328, 1.999, 23.883], [2.717, 1.999, 22.412], [7.964, 5.497, 22.4], [9.326, 5.502, 23.879], [6.523, 8.992, 23.928], [5.325, 6.819, 17.715], [1.27, 1.998, 23.936], [5.378, 0.244, 23.512], [4.13, 3.746, 21.928], [3.072, 1.935, 20.195], [0.307, 8.748, 19.815], [6.849, 3.745, 22.121], [4.385, 7.228, 19.685], [5.377, 7.244, 23.506], [0.166, 6.594, 17.859], [5.378, 3.746, 23.513], [7.965, 1.996, 22.405], [0.132, 5.588, 20.143], [1.15, 1.575, 16.376], [1.6, 3.748, 22.122], [8.405, 8.02, 17.919], [7.633, 8.482, 15.275], [9.377, 7.246, 21.916], [6.85, 0.246, 22.118], [8.446, 0.372, 18.122], [8.28, 3.558, 18.226], [4.738, 0.346, 16.342], [0.125, 3.747, 23.511], [0.563, 5.946, 15.99], [2.714, 5.499, 22.406], [1.269, 5.5, 23.93], [9.381, 0.251, 21.921], [7.788, 5.706, 16.45], [4.128, 7.245, 21.922], [6.522, 1.994, 23.932], [4.474, 0.205, 19.82], [8.523, 1.927, 20.244], [0.656, 3.329, 19.135], [9.563, 0.028, 19.881], [5.695, 1.951, 20.179], [2.985, 5.514, 20.304], [2.772, 7.248, 18.24], [3.164, 0.272, 18.049], [0.125, 7.247, 23.503], [8.344, 8.965, 20.334], [1.596, 7.248, 22.111], [4.08, 8.995, 23.878], [7.964, 8.996, 22.398], [6.805, 5.318, 18.147], [0.823, 0.601, 19.1], [6.848, 7.246, 22.11], [1.271, 8.994, 23.928], [9.45, 7.266, 19.632], [9.329, 8.998, 23.873], [4.078, 5.5, 23.883], [5.506, 5.514, 19.869], [3.288, 3.827, 14.069], [7.064, 1.959, 18.626], [4.154, 2.241, 15.968], [10.047, 7.568, 14.915], [9.265, 0.211, 15.157], [0.178, 7.218, 12.142], [0.646, 0.75, 14.822], [1.109, 8.279, 13.603], [9.935, 5.034, 14.44], [4.384, 5.05, 16.058], [1.357, 4.46, 16.871], [5.236, 9.762, 13.837], [2.634, 2.617, 12.836], [0.081, 9.354, 17.227], [5.665, 0.592, 18.08], [5.877, 3.542, 14.418], [4.095, 8.92, 16.374], [1.464, 9.631, 15.097], [2.337, 1.035, 13.672], [6.634, 0.57, 15.765], [7.229, 10.13, 14.178], [4.055, 7.037, 16.193], [8.838, 9.436, 16.824], [3.133, 3.77, 18.412], [8.249, 6.577, 14.767], [8.336, 3.279, 13.379]]}, "structure_after_r2SCAN": {"cell_angstrom": [10.5, 10.5, 29.0], "elements": "O O Si O O O O Si Si O O Si O O O Si O O Si Si Si O O Si O O O Si O O Si Si O O O O O Si Si O O O Si Si O O Si O O Si O O O O O O O O O Si O Si Si O O O O Si Si O O Si Hf O O O Hf Hf O O O Hf O Hf O Hf Hf O O Hf Hf O O O O Hf O O O O Hf Hf O Hf Hf O O O O O O O O O Hf Hf Hf Hf O O O O O Hf O O Hf O O O O Hf O O O Hf Hf O O O Hf O O O O Sn O O O O Nb Sn O O O O Nb O O O O O O O Sn Nb Nb O Sn O", "tags": "10001011101011000110110111110011001110110101000100010101111001010000100011221212111121222222212221121212211211221112122212211111111212221122122111111111111111111111111111", "positions_angstrom": [[0.204, 3.012, 9.456], [0.514, 7.755, 7.863], [7.578, 5.099, 5.901], [5.448, 2.96, 7.256], [9.809, 9.017, 10.523], [6.96, 9.418, 5.684], [0.468, 2.559, 13.392], [6.894, 3.914, 13.191], [3.012, 0.307, 9.362], [1.35, 4.02, 5.317], [1.59, 0.872, 10.008], [0.034, 3.964, 6.301], [9.755, 1.1, 11.067], [6.076, 3.286, 17.736], [3.249, 5.728, 5.547], [6.077, 6.374, 8.155], [7.47, 6.648, 5.328], [9.784, 6.521, 9.554], [10.518, 1.413, 9.689], [3.808, 7.034, 6.311], [5.367, 2.67, 10.809], [6.233, 3.631, 11.747], [5.039, 7.69, 5.482], [6.661, 7.73, 10.778], [10.12, 4.366, 11.578], [6.769, 9.172, 10.019], [6.257, 1.412, 10.301], [4.648, 8.286, 13.213], [6.71, 7.757, 7.588], [0.316, 5.029, 7.493], [5.984, -0.001, 9.525], [9.585, 10.115, 11.697], [4.504, 6.445, 7.685], [2.979, 3.756, 7.388], [8.072, 10.077, 12.29], [0.22, 9.832, 12.814], [7.136, 5.513, 13.275], [4.164, 3.02, 8.212], [9.856, 3.719, 13.063], [8.112, 7.302, 11.409], [4.05, 3.232, 5.064], [1.47, 5.455, 9.624], [5.555, 2.891, 5.649], [9.667, 7.425, 10.902], [9.461, 0.794, 8.495], [3.743, 1.508, 8.621], [9.966, 0.881, 6.966], [4.395, 10.106, 9.911], [0.534, 10.145, 6.653], [2.902, 4.169, 5.797], [2.411, 9.718, 8.393], [6.205, 6.527, 9.757], [6.595, 4.036, 5.137], [4.156, 2.005, 11.678], [0.008, 2.388, 6.689], [5.605, 7.888, 11.974], [4.88, 7.093, 14.323], [2.041, 3.611, 11.254], [3.106, 8.388, 12.767], [0.559, 6.25, 8.504], [9.084, 4.483, 5.736], [4.468, 3.434, 15.114], [1.488, 8.949, 7.307], [4.722, 3.608, 9.622], [8.576, 0.774, 6.156], [6.12, 1.372, 5.474], [6.996, 5.216, 7.437], [7.029, 0.372, 6.41], [0.788, 4.187, 10.443], [2.605, 8.134, 6.421], [6.599, 0.377, 8.035], [6.583, 7.89, 5.964], [2.284, 1.825, 17.846], [3.248, 8.782, 19.784], [6.865, 5.18, 23.524], [1.946, -0.068, 21.718], [4.786, 3.374, 19.448], [3.057, 8.679, 22.0], [2.128, 6.749, 14.952], [9.723, 3.431, 21.519], [5.709, 8.611, 19.469], [1.901, 4.987, 18.423], [8.432, 5.27, 19.512], [9.721, 3.561, 19.448], [4.423, 1.682, 23.488], [2.099, 8.957, 18.12], [0.47, -0.071, 23.105], [4.476, -0.067, 21.524], [9.671, 1.682, 23.479], [3.06, 1.682, 22.009], [8.307, 5.18, 21.996], [9.67, 5.185, 23.475], [6.866, 8.675, 23.524], [5.608, 6.608, 17.332], [1.614, 1.68, 23.532], [5.721, -0.073, 23.109], [4.473, 3.429, 21.525], [3.404, 1.652, 19.82], [0.649, 8.445, 19.457], [7.192, 3.428, 21.717], [4.675, 6.95, 19.336], [5.72, 6.927, 23.102], [0.384, 6.304, 17.589], [5.721, 3.428, 23.11], [8.309, 1.679, 22.002], [0.445, 5.245, 19.822], [1.197, 1.438, 16.119], [1.943, 3.43, 21.719], [8.606, 7.627, 17.618], [7.606, 8.375, 15.048], [9.72, 6.929, 21.513], [7.193, -0.071, 21.715], [8.69, 0.016, 17.73], [8.539, 3.264, 17.822], [4.828, 0.099, 15.964], [0.468, 3.43, 23.108], [0.612, 5.697, 15.697], [3.057, 5.182, 22.002], [1.612, 5.183, 23.526], [9.724, -0.066, 21.517], [8.027, 5.463, 16.126], [4.471, 6.928, 21.518], [6.866, 1.676, 23.528], [4.807, -0.106, 19.421], [8.834, 1.614, 19.823], [0.935, 3.034, 18.719], [9.867, -0.281, 19.464], [6.026, 1.636, 19.714], [3.3, 5.227, 19.92], [3.021, 6.875, 17.854], [3.444, 0.068, 17.704], [0.468, 6.93, 23.1], [8.672, 8.661, 19.943], [1.94, 6.93, 21.708], [4.423, 8.678, 23.474], [8.307, 8.679, 21.994], [7.123, 5.009, 17.833], [1.154, 0.291, 18.718], [7.191, 6.929, 21.707], [1.615, 8.677, 23.524], [9.794, 6.963, 19.311], [9.672, 8.681, 23.47], [4.421, 5.183, 23.48], [5.803, 5.222, 19.462], [3.35, 3.614, 13.9], [7.342, 1.618, 18.103], [4.087, 2.007, 15.832], [9.988, 7.522, 14.885], [9.315, 0.033, 14.957], [0.24, 7.11, 12.092], [0.691, 0.605, 14.588], [1.281, 8.094, 13.535], [9.948, 4.96, 14.136], [4.344, 4.841, 15.875], [1.604, 4.293, 16.468], [5.288, 9.67, 13.909], [2.614, 2.492, 12.657], [0.32, 9.006, 16.984], [5.932, 0.206, 17.651], [5.914, 3.359, 14.357], [4.015, 8.694, 16.216], [1.561, 9.528, 14.942], [2.333, 0.878, 13.439], [6.639, 0.825, 15.389], [7.392, 10.146, 14.077], [4.185, 6.792, 16.054], [9.098, 8.974, 16.496], [3.401, 3.507, 18.058], [8.276, 6.488, 14.496], [8.339, 3.137, 13.223]]}, "run_times": ["melt and quench of 2 cells with the learned potential PET-MAD, 64 runs (170 atoms): 2,131 to 8,545 s each on 4 vCPUs (AMD EPYC, Intel Xeon).", "r²SCAN relaxation, 128 runs (170 atoms): 104 to 881 s each on 16 vCPUs (AMD EPYC, Intel Xeon).", "HSE06 single point, 3 runs (170 atoms): 659 to 1,040 s each on 16 vCPUs (AMD EPYC, Intel Xeon)."]}